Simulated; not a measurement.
{"formula": "CaNi4O8", "space_group": "R-3m", "property": "infrared spectrum", "method": {"name": "r²SCAN+U (U = 2.4 eV on Ni), from the harmonic vibrations at Γ and the Born charges, with those charges from Berry phases, and with the electronic permittivity in HSE06", "program": "dft", "known_error": "In our tests of r²SCAN on 200 measured infrared and Raman lines of 41 crystals, half of the frequencies were within 1.6% and nine in ten within 7%, soft ones worst, but no intensity was compared with a measurement; none of those tests was on a magnet."}, "notes": ["In our tests HSE06's electronic permittivity was 5% below the measured one in MnO, and 7 to 25% below PBEsol+U's in four oxides.", "By symmetry, the optical modes are 3A1g + 4Eg, seen in Raman spectra alone; 6A2u + 8Eu, seen in infrared spectra alone; and 2A1u + A2g, seen in neither.", "The magnetic order has less symmetry than the atoms, and the modes are averaged over its domains, so any splitting that it causes is left out.", "The lines are at their harmonic, transverse frequencies. Stability away from Γ wasn't calculated. Intensities are areas, averaged over directions and for a mole of the formula as it's written. A relative one has the largest as 100, and is null where symmetry forbids the line. Brackets give the direction of the field that is absorbed. Only the main shares of the kinetic energy are given. A line with no motion named may still stretch bonds.", "The remaining notes are on the crystal's structure and ground state.", "In our tests on oxides of divalent Mn or Ni, the gap in r²SCAN with a U was mostly too narrow, by up to 1.8 eV.", "r²SCAN+U can choose the wrong magnetic order, or give one to a crystal that really has none."], "values": {"infrared_active_lines": 14, "strongest_line_cm-1": 537, "its_intensity_km_per_mol": 3158, "total_intensity_km_per_mol": 7400, "highest_polar_longitudinal_frequency_cm-1": 677, "lines": [{"frequency_cm-1": 147, "symmetry": "Eu (⊥ c)", "relative_intensity": 4, "raman_active": false, "kinetic_energy": "Ca 79%"}, {"frequency_cm-1": 188, "symmetry": "A2u (∥ c)", "relative_intensity": 0, "raman_active": false, "kinetic_energy": "Ni 92%"}, {"frequency_cm-1": 258, "symmetry": "Eu (⊥ c)", "relative_intensity": 0, "raman_active": false, "kinetic_energy": "Ni 81%"}, {"frequency_cm-1": 261, "symmetry": "A1u", "relative_intensity": null, "raman_active": false, "kinetic_energy": "Ni 66%, O 34%"}, {"frequency_cm-1": 277, "symmetry": "A2u (∥ c)", "relative_intensity": 13, "raman_active": false, "kinetic_energy": "Ca 84%"}, {"frequency_cm-1": 281, "symmetry": "Eu (⊥ c)", "relative_intensity": 1, "raman_active": false, "kinetic_energy": "Ni 69%, O 27%"}, {"frequency_cm-1": 394, "symmetry": "Eu (⊥ c)", "relative_intensity": 7, "raman_active": false, "kinetic_energy": "Ni 82%, O 18%"}, {"frequency_cm-1": 428, "symmetry": "Eg", "relative_intensity": null, "raman_active": true, "kinetic_energy": "O 100%"}, {"frequency_cm-1": 442, "symmetry": "A2u (∥ c)", "relative_intensity": 3, "raman_active": false, "kinetic_energy": "Ni 69%, O 26%"}, {"frequency_cm-1": 446, "symmetry": "A1g", "relative_intensity": null, "raman_active": true, "kinetic_energy": "O 100%"}, {"frequency_cm-1": 460, "symmetry": "Eg", "relative_intensity": null, "raman_active": true, "kinetic_energy": "O 100%"}, {"frequency_cm-1": 488, "symmetry": "A2g", "relative_intensity": null, "raman_active": false, "kinetic_energy": "O 100%", "motion": "stretches Ni–O"}, {"frequency_cm-1": 505, "symmetry": "Eg", "relative_intensity": null, "raman_active": true, "kinetic_energy": "O 100%", "motion": "stretches Ni–O"}, {"frequency_cm-1": 527, "symmetry": "Eu (⊥ c)", "relative_intensity": 73, "raman_active": false, "kinetic_energy": "O 79%, Ni 21%", "motion": "stretches Ni–O"}, {"frequency_cm-1": 537, "symmetry": "Eu (⊥ c)", "relative_intensity": 100, "raman_active": false, "kinetic_energy": "O 73%, Ni 27%", "motion": "stretches Ni–O"}, {"frequency_cm-1": 538, "symmetry": "A1u", "relative_intensity": null, "raman_active": false, "kinetic_energy": "O 66%, Ni 34%", "motion": "stretches Ni–O"}, {"frequency_cm-1": 553, "symmetry": "Eu (⊥ c)", "relative_intensity": 5, "raman_active": false, "kinetic_energy": "O 88%", "motion": "stretches Ni–O"}, {"frequency_cm-1": 566, "symmetry": "A2u (∥ c)", "relative_intensity": 4, "raman_active": false, "kinetic_energy": "O 77%, Ni 22%", "motion": "stretches Ni–O"}, {"frequency_cm-1": 574, "symmetry": "Eg", "relative_intensity": null, "raman_active": true, "kinetic_energy": "O 100%", "motion": "stretches Ni–O"}, {"frequency_cm-1": 590, "symmetry": "A1g", "relative_intensity": null, "raman_active": true, "kinetic_energy": "O 100%"}, {"frequency_cm-1": 594, "symmetry": "A2u (∥ c)", "relative_intensity": 0, "raman_active": false, "kinetic_energy": "O 89%", "motion": "stretches Ni–O"}, {"frequency_cm-1": 610, "symmetry": "A1g", "relative_intensity": null, "raman_active": true, "kinetic_energy": "O 100%", "motion": "stretches Ni–O"}, {"frequency_cm-1": 619, "symmetry": "Eu (⊥ c)", "relative_intensity": 17, "raman_active": false, "kinetic_energy": "O 63%, Ni 37%", "motion": "stretches Ni–O"}, {"frequency_cm-1": 655, "symmetry": "A2u (∥ c)", "relative_intensity": 6, "raman_active": false, "kinetic_energy": "O 63%, Ni 37%", "motion": "stretches Ni–O"}]}, "structure": {"cell": {"a": 5.662, "c": 16.746}, "sites": [["Ca", "3a", 0, 0, 0], ["Ni", "3b", 0, 0, 0.5], ["Ni", "9d", 0.5, 0, 0.5], ["O", "6c", 0, 0, 0.2233], ["O", "18h", 0.1557, 0.8443, 0.1073]], "relaxed_in": "r²SCAN+U (U = 2.4 eV on Ni)", "starting_structure": "a calculated one from the Materials Project"}, "ground_state": {"method": "r²SCAN+U", "program": "dft", "energy_above_hull_meV_per_atom": 24, "magnetic_order": "antiferromagnetic"}, "notes_on_the_results": {"notes": ["The Born charges, as means over directions and each element's atoms, are 2.47 for Ca, 2.55 for Ni and −1.58 for O."]}, "run_times": {"this_property": ["r²SCAN+U finite-difference Γ-point phonons with their ground state (26 atoms, 144 k-points, spin-polarised): 70 min on 16 vCPUs (AMD EPYC).", "r²SCAN+U single point with Berry-phase polarisation, 24 runs (26 atoms, 196 k-points, spin-polarised): 2.4 to 8.4 min each on 16 vCPUs (AMD EPYC), summing to 2.0 h.", "HSE06 single point (26 atoms, 30 k-points, spin-polarised): 7.0 min on 16 vCPUs (AMD EPYC).", "HSE06 DFPT permittivity and Born charges with their ground state (26 atoms, 30 k-points, spin-polarised): 57 min on 32 vCPUs (AMD EPYC).", "Together these used 84 vCPU-hours."]}}